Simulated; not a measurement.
{"formula": "CsCdAlSb2", "space_group": "Cmme", "property": "relaxed structure and formation energy", "method": {"name": "r²SCAN+rVV10", "program": "dft"}, "notes": ["A learned potential took the relaxation's first steps, and DFT finished it. No distortion of lower symmetry was looked for, except any that an order of spins or orbitals brings, so the crystal may be unstable against one.", "The values with spin–orbit coupling rest on a further run, with no atom moved. All the others leave it out.", "The hull is built from a list of measured and predicted phases of these elements, in the same method. Most of those were relaxed by a learned potential and then loosely by DFT, which in a few left the potential's cell as it was.", "The formation energy is relative to bcc Cs, hcp Cd, fcc Al and rhombohedral Sb.", "Our list of phases has no other structure of this formula, so none was compared.", "Without spin–orbit coupling, a narrow gap in r²SCAN+rVV10 of a compound of Sb, Te, Hg or Tl can be too wide as well as too narrow."], "caution": "Some of these results are doubtful; see the notes after them.", "values": {"formation_energy_eV_per_atom": -0.356, "energy_above_hull_meV_per_atom": 60, "cohesive_energy_eV_per_atom": 2.64, "band_gap_eV": 0.52, "gap_is_direct": true, "least_direct_gap_eV": 0.52, "density_g_per_cm3": 4.83, "volume_Å3_per_atom": 35.47, "magnetic_order": "none", "formation_energy_with_spin_orbit_eV_per_atom": -0.355, "band_gap_with_spin_orbit_eV": 0.43, "least_direct_gap_with_spin_orbit_eV": 0.43, "dimensions_of_bonding": 3, "is_polar": false, "nearest_neighbours_Å": {"Cd–Sb": 2.68, "Al–Sb": 2.73, "Cs–Sb": 3.97}, "neighbours": {"Cs": "8 Sb (6 at 3.97 and 2 at 4.31 Å), 2 Cd at 4.26 Å and 2 Cs at 4.55 Å", "Cd": "2 Sb at 2.68 Å (180° apart), 2 Cd at 3.23 Å, 4 Al at 3.83 Å and 2 Cs at 4.26 Å [4 more Sb at 4.20 Å]", "Al": "4 Sb at 2.73 Å and 2 Al at 3.23 Å", "Sb": "1 Cd at 2.68 Å, 2 Al at 2.73 Å, 4 Cs (3 at 3.97 and 1 at 4.31 Å) and 4 Sb (2 at 4.27, 1 at 4.40 and 1 at 4.49 Å) [2 more Cd at 4.20 Å]"}, "lowest_mixture_of_other_formulas": [{"formula": "CsCdSb", "space_group": "P4/nmm", "share_of_atoms": 0.6, "formation_energy_eV_per_atom": -0.534, "structure_is_by_analogy": true}, {"formula": "AlSb", "space_group": "F-43m", "share_of_atoms": 0.4, "formation_energy_eV_per_atom": -0.238, "structure_is_from": "the Materials Project"}], "energy_above_that_mixture_meV_per_atom": 60}, "structure": {"cell": {"a": 6.469, "b": 15.778, "c": 6.95}, "sites": [["Cs", "4g", 0, 0.25, 0.2304], ["Cd", "4c", 0, 0, 0], ["Al", "4b", 0.25, 0, 0.5], ["Sb", "8m", 0, 0.1077, 0.701]], "relaxed_in": "r²SCAN+rVV10", "before_relaxation": {"source": "a calculated one from the Alexandria database", "space_group": "Cmme", "cell": {"a": 6.595, "b": 16.177, "c": 7.111}, "sites": [["Cs", "4g", 0, 0.25, 0.2405], ["Cd", "4c", 0, 0, 0], ["Al", "4b", 0.25, 0, 0.5], ["Sb", "8m", 0, 0.105, 0.6994]]}}, "notes_on_the_results": {"notes": ["With a gap as narrow as this crystal's, r²SCAN+rVV10 can put the wrong valley lowest, as it does in Ge.", "No moments survive from a start with parallel spins.", "The band gap is direct, at Γ."], "on_the_method": {"known_error": "On compounds with a large volume per atom in our tests, it missed measured formation enthalpies by 0.06 eV per atom and volumes by 1.7% on average. Its competing phases and elements may have used any of our builds. Put on one zero, their energies agreed within 0.13 meV per atom in nine of ten, but about one magnetic run in fifty ended in another state."}}, "run_times": {"relaxation_and_ground_state": ["The learned potential PET-MAD, first guess at the structure, which DFT may not use (10 atoms): 12 s on 4 vCPUs (AMD EPYC).", "r²SCAN+rVV10 single point, 2 runs (10 atoms, 36 k-points): 16 s and 23 s (spin-polarised) on 4 vCPUs (Intel Xeon).", "r²SCAN+rVV10 single point (10 atoms, 192 k-points): 12 s on 16 vCPUs (Intel Xeon).", "r²SCAN+rVV10 relaxation, 2 runs (10 atoms): 7 s (120 k-points, 2 steps) and 14 s (48 k-points, 7 steps) on 16 vCPUs (Intel Xeon).", "r²SCAN+rVV10 single point with band energies (10 atoms, 72 k-points, bands at 82 k-points): 15 s on 16 vCPUs (Intel Xeon).", "r²SCAN+rVV10 single point with band energies, 4 runs (10 atoms, 72 k-points): from 16 s to 22 s (both of those: bands at 7 k-points) on 4 vCPUs (Intel Xeon), summing to 75 s.", "r²SCAN+rVV10+SOC single point with band energies (10 atoms, 36 k-points, bands at 9 k-points): 14 s on 16 vCPUs (Intel Xeon).", "Together these used 25 vCPU-minutes."]}}